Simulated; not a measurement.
{"material": "amorphous Hf₀.₉Nb₀.₁O₂.₀₅ on GaN", "family": "amorphous insulators on GaN and silicon carbide", "design": {"channel": "GaN", "host": "Hf", "guest": "Nb", "share": 0.1, "nitrogen": 0}, "what": "one cell of amorphous Hf₀.₉Nb₀.₁O₂.₀₅", "formula": "Hf32Nb4O74", "method": "Quenched from the melt with the learned potential PET-MAD, which also gave the vibrations, and relaxed with its cell in r²SCAN (our DFT code). The gap with vibrations is from one snapshot, so its difference from the gap at rest is noisy. A gap is at Γ. It passes over one filled level for every 20 anions, and up to as many empty ones that are spread over fewer than ten atoms. The optical permittivity is from r²SCAN in VASP.", "check_against_measurements": {"summary": "Barriers for holes were compared with 18 photoemission values from three groups, mostly of simple oxides on GaN. A change of insulator within one group's values was 0.63 eV off, against 1.03 eV for predicting no change, but among the metal oxides alone it was hardly better than predicting no change. Barriers for electrons failed the same check (1.6 eV off, no better than no change), and oxynitrides, the interface's own dipole and the other properties are unchecked.", "properties": {"barrier for holes": {"bar": "missed, with an error in a change of 0.63 eV, where 0.5 was allowed and predicting no change gives 1.03", "least_change_taken_as_resolved": "0.65 eV"}}, "failed": {"barrier for electrons": "an error in a change of 1.63 eV, against a bar of 0.50 and 1.60 for predicting no change"}}, "known_limit": "Against 12 measured cases on GaN and SiC, ten of this method's conduction edges were within about 0.8 eV, as often high as low. MgO's was about 3 eV too low, and that of an oxide of Al and Ti 1.5 eV too high. So a change in the barrier for electrons between insulators was no better than predicting none.", "caveats": ["By our own rule, a cell is partly crystallised if its cations' strongest Bragg peak is over half a perfect crystal's. Glassy ones have 0.15 to 0.4 of it, and some lie between.", "The hybrid's gaps of these glasses can miss those of real films by about 2 eV either way. Silica's is 9.9 eV against a measured 8.9 (Afanas'ev and Stesmans, 2000), and MgO's barriers on GaN are 2.3 eV for holes and 0.1 for electrons, against a measured 1.2 and 2.8 (Supardan and colleagues, 2019)."], "quench_ps": 13.8, "partly_crystallised": false, "density_g_cm3": 8.091, "optical_permittivity_zz": 4.014, "gap_ev": {"r2scan": 4.271, "hse06": 5.394, "dielectric_dependent_pbe0": 6.158, "dielectric_dependent_pbe0_with_vibrations": 5.682}, "cations": {"Hf": {"anions_around": 6.406, "median_bond_angstrom": 2.106}, "Nb": {"anions_around": 5.75, "median_bond_angstrom": 1.962}}, "largest_force_left_ev_angstrom": 0.038, "structure_from_learned_potential": {"lattice_angstrom": [[11.448, 0.0, 0.0], [0.0, 11.448, 0.0], [0.0, 0.0, 11.448]], "sites_fractional": [["O", 0.7779, 0.4911, 0.7883], ["Hf", 0.5633, 0.6664, 0.4796], ["O", 0.119, 0.672, 0.3045], ["O", 0.0668, 0.3495, 0.9679], ["Hf", 0.0822, 0.9286, 0.2547], ["O", 0.1101, 0.6538, 0.5605], ["Hf", 0.4827, 0.1249, 0.3653], ["O", 0.1741, 0.972, 0.8398], ["O", 0.5455, 0.9738, 0.2925], ["Hf", 0.3153, 0.3192, 0.2126], ["O", 0.3278, 0.597, 0.0555], ["O", 0.6142, 0.8335, 0.5129], ["O", 0.1824, 0.1783, 0.445], ["Hf", 0.5425, 0.4221, 0.3659], ["O", 0.2454, 0.4866, 0.5923], ["O", 0.3864, 0.8842, 0.8851], ["O", 0.7355, 0.2347, 0.0079], ["Hf", 0.0333, 0.7195, 0.9543], ["Hf", 0.9998, 0.2878, 0.6449], ["O", 0.9988, 0.4683, 0.6862], ["O", 0.1467, 0.2492, 0.1994], ["Hf", 0.4043, 0.8519, 0.2968], ["Hf", 0.6853, 0.4529, 0.6534], ["O", 0.0226, 0.8076, 0.1307], ["Hf", 0.4491, 0.9225, 0.5609], ["O", 0.4125, 0.2973, 0.4103], ["O", 0.0188, 0.9104, 0.6166], ["O", 0.0181, 0.0712, 0.3331], ["Hf", 0.5228, 0.0033, 0.8674], ["Hf", 0.476, 0.614, 0.1533], ["O", 0.807, 0.6177, 0.2591], ["O", 0.871, 0.6689, 0.0458], ["O", 0.4498, 0.5131, 0.4936], ["O", 0.9304, 0.8336, 0.3342], ["O", 0.2323, 0.4208, 0.3434], ["Nb", 0.1291, 0.5648, 0.7069], ["O", 0.754, 0.8589, 0.1592], ["Nb", 0.7709, 0.2462, 0.1643], ["O", 0.0415, 0.5563, 0.8714], ["Hf", 0.7821, 0.1292, 0.8745], ["O", 0.301, 0.9375, 0.6462], ["Hf", 0.0721, 0.1885, 0.0403], ["Hf", 0.9878, 0.7728, 0.4982], ["O", 0.1955, 0.7984, 0.9905], ["O", 0.6234, 0.149, 0.7991], ["O", 0.8246, 0.0107, 0.7438], ["O", 0.6638, 0.2735, 0.6081], ["Hf", 0.2736, 0.8225, 0.7718], ["Hf", 0.7572, 0.5381, 0.1014], ["O", 0.2262, 0.1464, 0.9537], ["O", 0.4203, 0.7733, 0.4557], ["O", 0.2569, 0.8833, 0.1978], ["O", 0.1206, 0.0249, 0.1068], ["Hf", 0.2312, 0.1583, 0.7754], ["O", 0.8475, 0.4214, 0.0231], ["O", 0.1414, 0.3058, 0.7513], ["O", 0.6932, 0.1111, 0.195], ["O", 0.6762, 0.9985, 0.9621], ["O", 0.8412, 0.3711, 0.5476], ["O", 0.4075, 0.1198, 0.8026], ["O", 0.6066, 0.5798, 0.0441], ["O", 0.9952, 0.4345, 0.301], ["O", 0.333, 0.2471, 0.6432], ["Hf", 0.9979, 0.9726, 0.7869], ["O", 0.8351, 0.7878, 0.5773], ["O", 0.267, 0.5196, 0.8081], ["Hf", 0.106, 0.5363, 0.405], ["Hf", 0.8393, 0.4688, 0.3812], ["Hf", 0.5066, 0.2165, 0.683], ["O", 0.6805, 0.5016, 0.4693], ["O", 0.1254, 0.7223, 0.7775], ["O", 0.3692, 0.9912, 0.4123], ["O", 0.4558, 0.4378, 0.216], ["O", 0.5708, 0.9246, 0.7123], ["O", 0.8471, 0.274, 0.347], ["Hf", 0.2127, 0.6997, 0.1536], ["Hf", 0.2012, 0.4769, 0.9725], ["Hf", 0.2623, 0.3274, 0.5029], ["O", 0.7162, 0.4078, 0.2292], ["O", 0.8802, 0.269, 0.7817], ["O", 0.5054, 0.0964, 0.5504], ["O", 0.9299, 0.2112, 0.1551], ["O", 0.744, 0.0529, 0.5071], ["O", 0.5674, 0.606, 0.3135], ["O", 0.5115, 0.8003, 0.1557], ["O", 0.0878, 0.1129, 0.6759], ["O", 0.5832, 0.603, 0.6473], ["O", 0.1061, 0.5862, 0.0742], ["Hf", 0.0818, 0.0429, 0.5063], ["Hf", 0.6054, 0.9577, 0.1279], ["Hf", 0.7308, 0.9171, 0.6172], ["Nb", 0.7655, 0.213, 0.4871], ["O", 0.9602, 0.0983, 0.9202], ["O", 0.9352, 0.595, 0.4513], ["O", 0.1263, 0.8926, 0.4237], ["O", 0.296, 0.3606, 0.0496], ["O", 0.9405, 0.1658, 0.522], ["O", 0.0778, 0.3593, 0.4948], ["Hf", 0.4079, 0.5349, 0.6701], ["Hf", 0.2673, 0.9715, 0.0109], ["O", 0.3986, 0.1702, 0.2227], ["O", 0.6275, 0.2488, 0.3844], ["Hf", 0.9186, 0.4231, 0.8679], ["O", 0.9449, 0.8411, 0.8775], ["Hf", 0.0357, 0.2555, 0.3343], ["Nb", 0.8696, 0.7598, 0.1954], ["O", 0.4524, 0.0098, 0.0425], ["O", 0.3488, 0.6841, 0.2618], ["O", 0.5183, 0.3971, 0.717], ["O", 0.3692, 0.7014, 0.6911]]}, "structure_after_r2scan": {"lattice_angstrom": [[11.58, -0.053, 0.179], [-0.053, 11.283, 0.095], [0.179, 0.095, 11.419]], "sites_fractional": [["O", 0.7756, 0.4861, 0.7867], ["Hf", 0.5786, 0.6677, 0.4702], ["O", 0.1189, 0.679, 0.2985], ["O", 0.0727, 0.3451, 0.9467], ["Hf", 0.0838, 0.9247, 0.2562], ["O", 0.1041, 0.6489, 0.5584], ["Hf", 0.4676, 0.1246, 0.384], ["O", 0.1647, 0.968, 0.8409], ["O", 0.5359, 0.985, 0.2953], ["Hf", 0.3115, 0.3195, 0.2173], ["O", 0.3338, 0.5992, 0.0507], ["O", 0.614, 0.8393, 0.5125], ["O", 0.1769, 0.1801, 0.4477], ["Hf", 0.5417, 0.4211, 0.3644], ["O", 0.2555, 0.4974, 0.5927], ["O", 0.3841, 0.8879, 0.8953], ["O", 0.7356, 0.2403, 0.0008], ["Hf", 0.0314, 0.719, 0.9577], ["Hf", 0.9987, 0.2837, 0.6409], ["O", 0.0044, 0.4604, 0.6952], ["O", 0.1432, 0.2523, 0.195], ["Hf", 0.4013, 0.853, 0.3007], ["Hf", 0.6847, 0.4538, 0.6517], ["O", 0.0189, 0.8136, 0.1278], ["Hf", 0.4465, 0.9035, 0.5742], ["O", 0.4103, 0.3037, 0.4194], ["O", 0.0097, 0.9046, 0.6166], ["O", 0.0198, 0.0695, 0.3316], ["Hf", 0.5257, 0.003, 0.8729], ["Hf", 0.4766, 0.6142, 0.1516], ["O", 0.8071, 0.6197, 0.262], ["O", 0.8714, 0.6718, 0.0496], ["O", 0.4576, 0.5244, 0.492], ["O", 0.9284, 0.8331, 0.3368], ["O", 0.2303, 0.4193, 0.3471], ["Nb", 0.1306, 0.5666, 0.7062], ["O", 0.751, 0.8639, 0.1669], ["Nb", 0.7762, 0.2532, 0.156], ["O", 0.0376, 0.559, 0.8729], ["Hf", 0.7813, 0.1272, 0.8747], ["O", 0.3023, 0.9615, 0.6678], ["Hf", 0.0723, 0.1859, 0.0341], ["Hf", 0.98, 0.769, 0.5002], ["O", 0.1963, 0.7987, 0.9862], ["O", 0.6258, 0.1457, 0.7993], ["O", 0.8229, 0.0071, 0.745], ["O", 0.6671, 0.2718, 0.6124], ["Hf", 0.2708, 0.8276, 0.7859], ["Hf", 0.7545, 0.5429, 0.1053], ["O", 0.2253, 0.1449, 0.9408], ["O", 0.4304, 0.7657, 0.4521], ["O", 0.2588, 0.885, 0.1953], ["O", 0.1229, 0.0275, 0.1085], ["Hf", 0.2402, 0.1347, 0.7578], ["O", 0.8498, 0.4242, 0.0314], ["O", 0.1656, 0.2966, 0.6972], ["O", 0.6982, 0.1167, 0.1919], ["O", 0.6756, 0.9969, 0.9655], ["O", 0.8395, 0.3723, 0.5452], ["O", 0.4122, 0.1228, 0.8106], ["O", 0.6101, 0.5859, 0.0421], ["O", 0.9963, 0.4375, 0.2963], ["O", 0.3454, 0.2184, 0.6261], ["Hf", 0.992, 0.9698, 0.7875], ["O", 0.8261, 0.7798, 0.5795], ["O", 0.2692, 0.5278, 0.806], ["Hf", 0.1043, 0.5373, 0.3986], ["Hf", 0.84, 0.4685, 0.3791], ["Hf", 0.5092, 0.2121, 0.6829], ["O", 0.6811, 0.5016, 0.4665], ["O", 0.1282, 0.7231, 0.7732], ["O", 0.3642, 0.9809, 0.4298], ["O", 0.4556, 0.4362, 0.2155], ["O", 0.5709, 0.9126, 0.7232], ["O", 0.8465, 0.2747, 0.3437], ["Hf", 0.219, 0.6997, 0.1473], ["Hf", 0.2038, 0.475, 0.9712], ["Hf", 0.2532, 0.3264, 0.5206], ["O", 0.713, 0.4075, 0.2302], ["O", 0.8845, 0.2669, 0.7842], ["O", 0.5151, 0.0796, 0.5594], ["O", 0.9314, 0.2123, 0.1487], ["O", 0.7501, 0.0497, 0.509], ["O", 0.573, 0.6046, 0.3047], ["O", 0.5134, 0.8044, 0.1613], ["O", 0.0765, 0.1069, 0.6777], ["O", 0.5883, 0.6097, 0.6442], ["O", 0.111, 0.5832, 0.0748], ["Hf", 0.0751, 0.0411, 0.5055], ["Hf", 0.6051, 0.964, 0.1342], ["Hf", 0.7261, 0.9131, 0.6234], ["Nb", 0.7618, 0.2112, 0.4845], ["O", 0.9557, 0.0928, 0.9239], ["O", 0.9338, 0.5945, 0.4495], ["O", 0.1238, 0.8895, 0.4252], ["O", 0.2956, 0.361, 0.051], ["O", 0.9399, 0.168, 0.5165], ["O", 0.0733, 0.3666, 0.4926], ["Hf", 0.4138, 0.5496, 0.6653], ["Hf", 0.2718, 0.9788, 0.0165], ["O", 0.3816, 0.1653, 0.24], ["O", 0.6232, 0.2448, 0.3903], ["Hf", 0.9145, 0.424, 0.8676], ["O", 0.94, 0.8297, 0.8732], ["Hf", 0.0358, 0.2568, 0.334], ["Nb", 0.8679, 0.766, 0.1968], ["O", 0.4538, 0.0164, 0.0478], ["O", 0.3478, 0.6832, 0.2601], ["O", 0.5115, 0.3997, 0.7073], ["O", 0.3789, 0.7304, 0.6817]]}, "run_times": ["r²SCAN and HSE06 on the channel's crystal in our DFT code (4 atoms): 11 s on 16 vCPUs (Intel Xeon).", "melt, quench and vibrations of the glass with PET-MAD, 6 runs (110 atoms): 1,547 to 1,748 s each on 4 vCPUs (AMD EPYC).", "r²SCAN relaxation of the glass in our DFT code, 6 runs (110 atoms): 543 to 1,457 s each on 16 vCPUs (Intel Xeon).", "levels of the glass in our DFT code, once with HSE06 and twice with dielectric-dependent PBE0, 6 runs (110 atoms): 823 to 1,585 s each on 16 vCPUs (Intel Xeon).", "melt and quench of the insulator on the channel with PET-MAD, 10 runs (287 atoms): 1,143 to 1,571 s each on 16 vCPUs (AMD EPYC).", "r²SCAN relaxation of the stack in our DFT code, 10 runs (377 atoms): 505 to 2,061 s each on 16 vCPUs (Intel Xeon)."]}